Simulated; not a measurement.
{"formula": "Fe5Ni4Cu", "space_group": "P-1", "property": "orbital make-up of the electronic states", "method": {"name": "r²SCAN, with Löwdin's projections of the states", "program": "our DFT code", "known_error": "In our tests on 61 crystals, our DFT code and VASP agreed within 0.05 eV on a centre and 1 point on a share nine times in ten, but another choice of orbitals often changes a share by 10 to 60% of itself, and typically moves a centre by 0.1 eV, or by 0.3 for an early metal's d and 0.7 for a metal's p."}, "notes": ["Our DFT code projects the states on free atoms' orbitals, made orthogonal by Löwdin's method, and our own script averages over energy, so counts and shares are approximate.", "A shell's centre is the mean energy of the middle 80% of its filled states, over all its element's atoms, and its marks are the means around their 10% and 90% points. Its count includes its share of the bonds, so a formally empty shell has one too.", "Energies are from the Fermi level, and states are counted down to −12 eV. A shell may have gaps between its marks, so its centre is a mean and needn't be a level. Weight in a distant band can pull a mark far out, and the centre too.", "Densities of states are of both spins, and are converged to about 5%, except beside narrow peaks and in dips. Those at the Fermi level are averaged over about 0.1 eV, so beside a steep edge they take in its tail.", "The rest of the states lies in shells that aren't named, such as most elements' outer s, or in no orbital, as between the atoms. Most metals' empty p shells aren't projected on, so their neighbours' counts and shares take in part of that weight.", "The remaining notes are on the crystal's structure and ground state.", "r²SCAN puts the magnetic metals Cr, Fe and Co too low in energy beside many of their compounds, so one that has been made can seem unstable, most of all where that element is among its competing phases.", "r²SCAN can give a metal moments that are too large, or that the real one lacks, and can choose the wrong order."], "structure": {"cell": {"a": 4.307, "b": 5.054, "c": 5.684, "alpha": 75.97, "beta": 75.12, "gamma": 75.05}, "sites": [["Fe", "1a", 0, 0, 0], ["Fe", "2i", 0.1987, 0.3103, 0.6023], ["Fe", "2i", 0.3962, 0.1021, 0.2037], ["Ni", "2i", 0.2, 0.8054, 0.5956], ["Ni", "2i", 0.4047, 0.5975, 0.1982], ["Cu", "1c", 0, 0.5, 0]], "relaxed_in": "r²SCAN", "starting_structure": "a calculated one from the Alexandria database"}, "values": {"filled_shells": {"Fe 3d": {"electrons_per_atom": 6.7, "centre_eV": -3.09, "lower_mark_eV": -5.1, "upper_mark_eV": -1.0}, "Ni 3d": {"electrons_per_atom": 8.8, "centre_eV": -2.37, "lower_mark_eV": -4.3, "upper_mark_eV": -1.0}, "Cu 3d": {"electrons_per_atom": 9.7, "centre_eV": -3.4, "lower_mark_eV": -4.8, "upper_mark_eV": -1.8}}, "states_at_the_fermi_level_per_eV_per_atom": 0.65, "mean_states_per_eV_per_atom_in_ranges_from_the_fermi_level": {"−1.5 to 0 eV": 1.06, "−0.3 to 0 eV": 0.65, "0 to 0.3 eV": 0.76, "0 to 1.5 eV": 0.78}, "shares_at_the_fermi_level_percent": {"Fe 3d": 51, "Ni 3d": 30, "Cu 3d": 3, "the rest": 17}, "states_at_the_fermi_level_per_eV_per_atom_of_its_element": {"Fe 3d": 0.66, "Ni 3d": 0.48, "Cu 3d": 0.17}}, "ground_state": {"method": "r²SCAN", "program": "our DFT code", "energy_above_hull_meV_per_atom": 68, "magnetic_order": "ferromagnetic"}, "notes_on_the_results": {"notes": ["Within 1.5 eV of the Fermi level the density of states, per eV and atom and averaged over about 0.1 eV, is highest (2.54) at the lower end of that range. Within 1.5 eV of the Fermi level it is lowest (0.64) at −0.05 eV."]}, "run_times": {"this_property": ["Our DFT code, r²SCAN single point with density of states (10 atoms, 504 k-points, 2,688-point k-mesh for the density of states, spin-polarised): 7.5 min on 16 vCPUs (Intel Xeon)."]}}